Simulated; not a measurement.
{"formula": "SrEuZrTiO6", "space_group": "F-43m", "property": "relaxed structure and formation energy", "method": {"name": "r²SCAN", "program": "dft", "known_error": "On oxides and halides in our tests, it missed measured formation enthalpies by 0.07 eV per atom and volumes by 1% on average. Its competing phases and elements may have used any of our builds. Put on one zero, their energies agreed within 0.13 meV per atom in nine of ten, but about one magnetic run in fifty ended in another state."}, "notes": ["A learned potential took the relaxation's first steps, and DFT finished it. No distortion of lower symmetry was looked for, except any that an order of spins or orbitals brings, so the crystal may be unstable against one.", "The hull is built from a list of measured and predicted phases of these elements, in the same method. Most of those were relaxed by a learned potential and then loosely by DFT, which in a few left the potential's cell as it was.", "In our tests the cohesive energies of 22 transition metals missed by 0.4 eV per atom on average, and a compound carries its elements' errors in proportion.", "Our list of phases has no other structure of this formula, so none was compared.", "The relaxed crystal is itself among the listed phases, one from the Materials Project.", "r²SCAN can make the volume of a compound of divalent Eu 5% too small.", "r²SCAN can choose the wrong magnetic order in a metal."], "caution": "Some of these results are doubtful; see the notes after them.", "values": {"formation_energy_eV_per_atom": -3.479, "energy_above_hull_meV_per_atom": 51, "cohesive_energy_eV_per_atom": 6.62, "band_gap_eV": 0.0, "states_at_fermi_level_per_eV_per_atom": 0.08, "unenhanced_sommerfeld_coefficient_mJ_per_K2_per_mol_of_atoms": 0.18, "density_g_per_cm3": 6.06, "volume_Å3_per_atom": 13.0, "magnetic_order": "ferromagnetic", "kind_of_order_is_decided_in_this_method": false, "net_moment_μB_per_formula_unit": 7.0, "dimensions_of_bonding": 3, "is_polar": false, "nearest_neighbours_Å": {"Ti–O": 1.95, "Zr–O": 2.07, "Eu–O": 2.84, "Sr–O": 2.84}, "neighbours": {"Sr": "12 O at 2.84 Å [SrO₁₂ cuboctahedron]", "Eu": "12 O at 2.84 Å [EuO₁₂ cuboctahedron]", "Zr": "6 O at 2.07 Å [ZrO₆ octahedron]", "Ti": "6 O at 1.95 Å [TiO₆ octahedron]", "O": "1 Ti at 1.95 Å, 1 Zr at 2.07 Å (Ti–O–Zr 180°), 2 Eu at 2.84 Å and 2 Sr at 2.84 Å"}, "shortest_distances_of_other_pairs_Å": {"Sr–Zr": 3.48, "Sr–Ti": 3.48, "Eu–Zr": 3.48, "Eu–Ti": 3.48}, "lowest_mixture_of_other_formulas": [{"formula": "SrZrO3", "space_group": "Pnma", "share_of_atoms": 0.5, "formation_energy_eV_per_atom": -3.592, "structure_is_from": "the Materials Project"}, {"formula": "EuTiO3", "space_group": "Pnma", "share_of_atoms": 0.5, "formation_energy_eV_per_atom": -3.467, "structure_is_by_analogy": true}], "energy_above_that_mixture_meV_per_atom": 51}, "structure": {"cell": {"a": 8.042}, "sites": [["Sr", "4a", 0, 0, 0], ["Eu", "4b", 0.5, 0.5, 0.5], ["Zr", "4c", 0.25, 0.25, 0.25], ["Ti", "4d", 0.75, 0.75, 0.75], ["O", "24g", 0.5072, 0.25, 0.25]], "relaxed_in": "r²SCAN", "before_relaxation": {"source": "a calculated one from the Materials Project", "space_group": "F-43m", "cell": {"a": 8.173}, "sites": [["Sr", "4a", 0, 0, 0], ["Eu", "4b", 0.5, 0.5, 0.5], ["Zr", "4c", 0.25, 0.25, 0.25], ["Ti", "4d", 0.75, 0.75, 0.75], ["O", "24g", 0.5075, 0.25, 0.25]]}}, "notes_on_the_results": {"notes": ["The states at the Fermi level are averaged over about 0.1 eV. Its bands overlap so little that this average may be what gives it most of them, so they and the Sommerfeld coefficient are only rough.", "Through its 12 O, Sr shares faces with 6 Eu, 4 Zr and 4 Ti, and corners with 12 Sr. Through its 12 O, Eu shares faces with 6 Sr, 4 Zr and 4 Ti, and corners with 12 Eu. Through its 6 O, Zr shares faces with 4 Sr and 4 Eu, and corners with 6 Ti. Through its 6 O, Ti shares faces with 4 Sr and 4 Eu, and corners with 6 Zr.", "The formation energy is relative to fcc Sr (ferromagnetic in r²SCAN, unlike the real metal; the moments lower that metal by about 8 meV per Sr atom), distorted bcc Eu (antiferromagnetic in r²SCAN), ω-Zr (lower in r²SCAN than its usual form), ω-Ti (lower in r²SCAN than its usual form) and O₂ molecules.", "The EuTiO₃ in the mixture lies 16 meV per atom below a measured form, which is in space group Pm-3m (COD 2310755).", "The magnetic order is undecided, since the lowest states are too close to rank with confidence.", "Any gap is under 0.05 eV, as the valence and conduction bands touch or nearly do. r²SCAN puts europium's filled 4f states too high, which often closes a gap, and then makes its magnetic order unreliable. In that functional the crystal's electrons nearly fill whole bands, so the real one may well be a semiconductor."]}, "run_times": {"relaxation_and_ground_state": ["r²SCAN single point, 18 runs (spin-polarised): from 5 s (10 atoms, 5×5×5 k-mesh, light settings) to 32 s (20 atoms, 108 k-points, light settings) on 4 vCPUs, summing to 5.2 min.", "r²SCAN single point, 3 runs (20 atoms, spin-polarised): from 11 s (108 k-points, light settings) to 44 s (432 k-points) on 16 vCPUs (Intel Xeon), summing to 78 s.", "r²SCAN relaxation (10 atoms, 7×7×7 k-mesh, spin-polarised, 5 steps): 11 s on 16 vCPUs (Intel Xeon).", "r²SCAN single point with band energies, 2 runs (10 atoms, 864 k-points, spin-polarised): 18 s (bands at 72 k-points) and 33 s (bands at 199 k-points) on 16 vCPUs (Intel Xeon).", "r²SCAN single point with band energies (10 atoms, 864 k-points, bands at 2 k-points, spin-polarised): 37 s on 4 vCPUs (Intel Xeon).", "Together these used 60 vCPU-minutes."]}}